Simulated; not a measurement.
{"property": "binding energies and charge levels of a defect pair", "host": "wurtzite AlN", "formula": "AlN", "space_group": "P6_3mc", "defect": "S on a site of N next to Si on a site of Al", "symbol": "S_N–Si_Al", "method": "The defects' values and the gaps are calculated by DFT, and not measured. The main ones are the hybrid HSE06's, with PBE0's and r²SCAN's beside them where those were obtained. The program is the DFT code, a plane-wave PAW code, at 420 eV, with one mean-value k-point in each supercell. In every functional the cell is held at r²SCAN's lattice, and the host's sites and the distances between them are r²SCAN's. At each charge r²SCAN relaxed many starts in the small cell (sites, bonds made or broken, spins and random moves), and the best of those in the main cell. HSE06 then relaxed the best few at the charges that might be stable, with further starts where a carrier might settle on one atom. PBE0, whose gap is wider, relaxed HSE06's lowest states again. Charged cells have Kumagai and Oba's correction (Phys. Rev. B 89, 195205), by our own code, with the static permittivity. Band edges are the perfect crystal's in the same functional, a hybrid's from a coarse mesh plus r²SCAN's change to a fine one, and they aren't shifted to the measured gap. As a check of the size, r²SCAN's lowest structures were relaxed again in the large cell. There is no spin–orbit coupling, dispersion term or vibrational energy. Each run's spin is collinear and fixed. Open shells with no net spin were tried only on dangling bonds in a covalent crystal, or where some moments had turned over by themselves. Holes on separate anions were mostly tried only with parallel spins, so their net spin is undecided.", "known_error": "Against 60 measured levels of pairs, most of them in Si and none a deep one in an oxide, this method's HSE06 missed by 0.09 eV on average and by at most 0.42, so close levels or spins may be in the wrong order, and 14 of the 60 came out metastable or at or beyond a band's edge. Against 18 measured binding energies HSE06 missed by 0.21 eV on average and by at most 0.74, nearly always binding too strongly. Other functionals' values weren't checked against measurements. Levels in wide-gap oxides and nitrides are probably less sure, since they move with the share of exact exchange. The large cell moved about 95% of r²SCAN's levels and bindings by 0.09 eV or less, though it tends to move a layered host's further. Searching 61 defects again, with three times the random moves, found a lower state in HSE06 for 5 of them, by 0.2 to 0.5 eV, and at 7 of 183 stable charges.", "definitions": "The two parts are nearest neighbours of their kinds of site, and an interstitial lies beside its partner or on an atom beside it. A binding energy is the separate parts' energy less the pair's, so it's positive where they attract. At a fixed charge the parts share it in the cheapest way that their counted states allow, which may leave a hole (h⁺) or an electron (e⁻) to the crystal. At a given Fermi level each has its own stable charge, and electrons come and go at that level. A neutral defect is the lowest of its neutral state and its charged ones with their carriers given to the crystal, at the band's edge or self-trapped. Each charge has the lowest sites, shape and spin that were found for it, so a level may join states on unlike sites. Levels are thermodynamic. Stable charges, structures and unlabelled values are HSE06's. A level at or just beyond an edge is of a localised state, and may lie inside the real gap, above all where HSE06's is too narrow. Another functional's values are for the same charges, from its own valence band, and may lie outside its own gap. They're left out where no such state was obtained in it, or its lowest isn't counted. A state isn't counted if a carrier has over 30% of its weight spread on the far half of the atoms, so shallow, hydrogen-like levels are missing, and such a donor or acceptor shows as charged across the gap. Nor is one in which the host breaks down at an extreme charge, by joining its anions with more holes than the parts bring or by further atoms leaving their sites, though most that have a milder charge's shape do count, as do most pairs with v_O at +2. Such states weren't searched in full. A state's energy is its cell's less the perfect cell's, with its electrons exchanged at the valence band's top and no reservoir for its atoms. Its nearest atoms are in Å from its middle. An atom's moment is the spin in its share of the cell, which can be a neighbour's dangling bond's. A small v is a vacancy.", "notes_with_values_in_HSE06_unless_they_name_another_method": [], "band_gap_eV": {"HSE06": 5.6, "PBE0": 6.32, "r2SCAN": 4.88}, "binding_energies": {"at_fixed_charge": [{"reaction": "S_N(+1) + Si_Al(+1) → S_N–Si_Al(+2)", "binding_eV": {"HSE06": -0.68, "PBE0": -0.68, "r2SCAN": -0.66, "r2SCAN_in_the_large_cell": -0.67}}, {"reaction": "S_N(0) + Si_Al(+1) → S_N–Si_Al(+1)", "binding_eV": {"HSE06": 0.43, "PBE0": 0.43, "r2SCAN": 0.46, "r2SCAN_in_the_large_cell": 0.46}}, {"reaction": "S_N(0) + Si_Al(+1) + e⁻ → S_N–Si_Al(0)", "binding_eV": {"HSE06": 1.72}}], "by_fermi_level_in_HSE06": [{"fermi_level": "the valence band's top", "reaction": "S_N(+1) + Si_Al(+1) → S_N–Si_Al(+2)", "binding_eV": {"HSE06": -0.68}}, {"fermi_level": "mid-gap", "reaction": "S_N(+1) + Si_Al(+1) → S_N–Si_Al(+2)", "binding_eV": {"HSE06": -0.68}}, {"fermi_level": "the conduction band's bottom", "reaction": "S_N(0) + Si_Al(-1) → S_N–Si_Al(0) + e⁻", "binding_eV": {"HSE06": 1.6}}], "between_neutral_defects_in_HSE06": {"binding_eV": {"HSE06": 1.72}, "with_their_carriers_in_the_crystal": ["Si_Al(+1)"]}, "further_apart_in_r2SCAN": {"charge": 2, "about": "Some pairings beyond nearest neighbours, on the nearest pair's kinds of site, each relaxed once at its spin, with no search. A negative energy means that it's bound more strongly.", "pairings": [{"sites_apart_Å": 3.08, "energy_above_the_nearest_pair_eV": {"r2SCAN": 0.02}}, {"sites_apart_Å": 3.64, "energy_above_the_nearest_pair_eV": {"r2SCAN": -0.2}}, {"sites_apart_Å": 3.64, "energy_above_the_nearest_pair_eV": {"r2SCAN": -0.14}}, {"sites_apart_Å": 4.37, "energy_above_the_nearest_pair_eV": {"r2SCAN": -0.31}}, {"sites_apart_Å": 4.37, "energy_above_the_nearest_pair_eV": {"r2SCAN": -0.28}}, {"sites_apart_Å": 4.37, "energy_above_the_nearest_pair_eV": {"r2SCAN": -0.27}}]}}, "stable_charges_in_HSE06": [2, 1, 0], "charge_transition_levels": [{"transition": "(+2/+1)", "above_valence_band_eV": {"HSE06": 4.19, "PBE0": 4.57, "r2SCAN": 3.54, "r2SCAN_in_the_large_cell": 3.55}, "below_conduction_band_in_HSE06_eV": 1.41}, {"transition": "(+1/0)", "above_valence_band_eV": {"HSE06": 4.31, "PBE0": 4.69, "r2SCAN": 3.82, "r2SCAN_in_the_large_cell": 3.82}, "below_conduction_band_in_HSE06_eV": 1.29}], "levels_at_or_just_beyond_an_edge_in_HSE06": [{"transition": "(0/-2)", "above_valence_band_eV": {"HSE06": 5.91, "r2SCAN": 5.33}, "below_conduction_band_in_HSE06_eV": -0.31}], "parts_alone": {"S_N": {"stable_charges_in_HSE06": [1, 0], "charge_transition_levels": [{"transition": "(+1/0)", "above_valence_band_eV": {"HSE06": 5.29, "PBE0": 5.67, "r2SCAN": 4.65, "r2SCAN_in_the_large_cell": 4.67}, "below_conduction_band_in_HSE06_eV": 0.3}], "levels_at_or_just_beyond_an_edge_in_HSE06": [{"transition": "(0/-1)", "above_valence_band_eV": {"HSE06": 5.71, "PBE0": 6.09, "r2SCAN": 5.27, "r2SCAN_in_the_large_cell": 5.22}, "below_conduction_band_in_HSE06_eV": -0.11, "below_conduction_band_in_PBE0_eV": 0.24}]}, "Si_Al": {"stable_charges_in_HSE06": [1, -1], "charge_transition_levels": [{"transition": "(+1/-1)", "above_valence_band_eV": {"HSE06": 5.54, "PBE0": 5.92, "r2SCAN": 4.95, "r2SCAN_in_the_large_cell": 4.95}, "below_conduction_band_in_HSE06_eV": 0.06}], "levels_of_metastable_charges_between": [{"transition": "(0/-1)", "above_valence_band_eV": {"HSE06": 5.4, "PBE0": 5.77, "r2SCAN": 4.88, "r2SCAN_in_the_large_cell": 4.88}, "below_conduction_band_in_HSE06_eV": 0.2}]}}, "states": [{"method": "HSE06", "charge": 2, "stable_for_fermi_levels_eV": [0.0, 4.19], "net_spin_μB": 0, "structure": "One S lies on a 4-fold site of N, with 1 Si at 2.13 Å and 3 Al at 2.24 to 2.30 Å. One Si lies on a 4-fold site of Al, with 3 N at 1.74 Å and 1 S at 2.13 Å. Those two atoms are 2.13 Å apart.", "energy_eV": {"HSE06": -619.196}, "of_which_Kumagai_Oba_correction_eV": 0.955, "nearest_atoms": ["S -0.86 -0.50 -0.37", "Si 0.86 0.50 0.37", "N 2.17 -0.45 -0.27", "N 0.70 2.10 -0.27", "N 0.69 0.40 2.10", "Al -2.71 0.52 0.39", "Al -0.90 -2.61 0.38", "Al -0.91 -0.52 -2.68"], "next_state_found": {"method": "HSE06", "higher_by_eV": {"HSE06": 0.11}, "net_spin_μB": 0, "structure": "One S lies on a 4-fold site of N, with 1 Si at 2.16 Å and 3 Al at 2.23 Å. One Si lies 0.34 Å from a 4-fold site of Al, with 3 N at 1.74 Å and 1 S at 2.16 Å. Those two atoms are 2.16 Å apart."}}, {"method": "HSE06", "charge": 1, "stable_for_fermi_levels_eV": [4.19, 4.31], "net_spin_μB": 1, "structure": "One S lies on a 4-fold site of N, with 3 Al at 2.23 to 2.27 Å and 1 Si at 2.30 Å. One Si lies 0.56 Å from a 4-fold site of Al, with 3 N at 1.77 to 1.78 Å and 1 S at 2.30 Å. Those two atoms are 2.30 Å apart. Its largest moments, in μB, are 0.38 on Si.", "energy_eV": {"HSE06": -615.01}, "of_which_Kumagai_Oba_correction_eV": 0.281, "nearest_atoms": ["S -0.94 -0.54 -0.38", "Si 0.94 0.54 0.38", "N 0.47 2.06 -0.41", "N 2.01 -0.63 -0.41", "N 0.50 0.29 2.09", "Al -1.07 -2.66 0.29", "Al -2.84 0.41 0.29", "Al -1.07 -0.62 -2.64", "Al 3.57 0.33 0.23"]}, {"method": "HSE06", "charge": 0, "stable_for_fermi_levels_eV": [4.31, 5.6], "net_spin_μB": 0, "structure": "One S lies on a 4-fold site of N, with 3 Al at 2.20 to 2.24 Å and 1 Si at 2.49 Å. One Si lies 0.76 Å from a 4-fold site of Al, with 3 N at 1.81 to 1.82 Å, 2 Al at 2.41 to 2.42 Å and 1 S at 2.49 Å. Those two atoms are 2.49 Å apart.", "energy_eV": {"HSE06": -610.702}, "of_which_Kumagai_Oba_correction_eV": 0, "nearest_atoms": ["S -1.03 -0.59 -0.39", "Si 1.03 0.59 0.39", "N 0.34 2.02 -0.47", "N 1.91 -0.73 -0.48", "N 0.42 0.24 2.07", "Al -1.16 -2.69 0.24", "Al -2.92 0.34 0.25", "Al -1.15 -0.67 -2.63", "Al 3.41 0.35 0.23", "Al 2.02 2.78 0.23"]}, {"method": "HSE06", "charge": -1, "stable_for_fermi_levels_eV": null, "net_spin_μB": 1, "structure": "One S lies on a 4-fold site of N, with 3 Al at 2.22 Å and 1 Si at 2.36 Å. One Si lies 0.72 Å from a 4-fold site of Al, with 3 N at 1.83 to 1.85 Å, 1 S at 2.36 Å and 2 Al at 2.42 to 2.43 Å. Those two atoms are 2.36 Å apart. Its largest moments, in μB, are 0.15 on Al.", "energy_eV": {"HSE06": -604.647}, "of_which_Kumagai_Oba_correction_eV": 0.085}, {"method": "HSE06", "charge": -2, "stable_for_fermi_levels_eV": null, "net_spin_μB": 0, "structure": "One Si lies 0.97 Å from a 4-fold site of Al, with 2 N at 1.91 to 1.92 Å, 1 S at 2.33 Å and 4 Al at 2.39 to 2.49 Å. One S lies 0.34 Å from a 4-fold site of N, with 3 Al at 2.25 to 2.30 Å and 1 Si at 2.33 Å. Those two atoms are 2.33 Å apart.", "energy_eV": {"HSE06": -598.892}, "of_which_Kumagai_Oba_correction_eV": 0.558}], "search": {"charges_tried": [-2, -1, 0, 1, 2, 3, 4], "r2SCAN_relaxations_in_the_small_cell": 385, "r2SCAN_relaxations_in_the_main_cell": 34, "HSE06_relaxations": 16}, "host_crystal": {"lattice": "relaxed in r²SCAN", "primitive_cell_Å": ["3.1066 0.0000 0.0000", "-1.5533 2.6904 0.0000", "0.0000 0.0000 4.9785"], "atoms_Å": ["Al 0.0000 1.7936 0.0010", "Al 1.5533 0.8968 2.4902", "N 0.0000 1.7936 1.9008", "N 1.5533 0.8968 4.3900"], "static_permittivity_in_r2SCAN_xx_yy_zz": [7.7, 7.7, 9.1], "supercells": {"small": {"atoms": 72, "nearest_image_Å": 9.6}, "main": {"atoms": 160, "nearest_image_Å": 12.4, "matrix": [[-4, 0, 0], [1, -2, 2], [2, 5, 0]], "k_point": [0.188, 0.145, 0.25]}, "large": {"atoms": 320, "nearest_image_Å": 15.9}}}, "run_times": ["search of many r²SCAN relaxations, four at a time, in the small cell, 11 runs (72 atoms): 353 to 976 s each on 16 vCPUs (AMD EPYC).", "r²SCAN relaxation, in the main cell, 41 runs: 26 to 146 s each on 8 vCPUs (AMD EPYC, Intel Xeon).", "HSE06 band edges, in the primitive cell (4 atoms): 8 s on 32 vCPUs (AMD EPYC).", "r²SCAN band edges, in the primitive cell, 2 runs (4 atoms): 6 to 10 s each on 32 vCPUs (AMD EPYC).", "HSE06 relaxation, in the main cell, 17 runs: 5 to 16 s each on one H100.", "r²SCAN relaxation, in the large cell: 29 s on 32 vCPUs (AMD EPYC).", "r²SCAN relaxation, in the large cell, 3 runs: 5 to 6 s each on one H100.", "PBE0 relaxation, in the main cell, 4 runs: 4 to 6 s each on one H100.", "PBE0 band edges, in the primitive cell (4 atoms): 9 s on 32 vCPUs (AMD EPYC)."]}